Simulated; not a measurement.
{"series": "Ions by the loss of Cl from TaCl₃₋ₙBrₙ, in the gas", "what_changes": "the number of Cl ligands that Br replaces, n", "about": "These values are gathered from the members' own records, and the series may have further members that aren't given here. A pair of members is compared in the methods that have both. The methods disagree on it if two put it in opposite orders, each by more than any stated margin, and it's otherwise too close to tell if one is within that margin. Signs are counted likewise. A percentage is null where the mean size is within the margin. Agreement between methods doesn't show that they're right.", "quantities": [{"quantity": "the threshold at 0 K of dissociative attachment, with the electron on what is lost, in eV", "methods_and_checks": ["A threshold is the least energy that an electron has to bring for the parts at rest, with no barrier or resonance calculated, and a negative one means that the step gives out energy. Single points in PySCF, in a triple-zeta basis with diffuse functions (quadruple zeta for CCSD(T)), on ωB97X-D3(BJ) structures, with a shared spin–orbit shift and, unless the value is vertical, zero-point energy. A member may never have been made. Each ion has the lowest form that any start reached. Other isomers weren't searched for, and may lie lower. Thresholds of attachment aren't checked against measurements."], "members": [{"member": "e⁻ + TaCl3 → TaCl2 + Cl⁻", "note": "The methods disagree on the spin of TaCl3: the triplet is lower in PBE0-D3(BJ), by up to 0.03 eV. The relaxed TaCl3 is taken as the singlet in every method. The methods disagree on the spin of TaCl2: the doublet is lower in ωB97M-V, by up to 0.03 eV. The relaxed TaCl2 is taken as the quartet in every method. Its own record has more doubts.", "ωB97M-V": 1.38, "PBE0-D3(BJ)": 1.23, "r²SCAN-D4": 1.34, "B2GP-PLYP-D3(BJ)": 1.36, "CCSD(T)": 1.27}, {"member": "e⁻ + TaCl2Br → TaClBr + Cl⁻", "note": "The methods disagree on the spin of TaCl2Br: the singlet is lower in ωB97M-V, by up to 0.04 eV. The relaxed TaCl2Br is taken as the triplet in every method. The methods disagree on the spin of TaClBr: the doublet is lower in ωB97M-V, by up to 0.02 eV. The relaxed TaClBr is taken as the quartet in every method.", "ωB97M-V": 1.21, "PBE0-D3(BJ)": 1.2, "r²SCAN-D4": 1.24, "B2GP-PLYP-D3(BJ)": 1.25, "CCSD(T)": 1.14}, {"member": "e⁻ + TaClBr2 → TaBr2 + Cl⁻", "note": "The methods disagree on the spin of TaClBr2: the singlet is lower in ωB97M-V, by up to 0.02 eV. The relaxed TaClBr2 is taken as the triplet in every method. The doublet of TaBr2 lies too close to its quartet to be sure of its spin.", "ωB97M-V": 1.22, "PBE0-D3(BJ)": 1.21, "r²SCAN-D4": 1.25, "B2GP-PLYP-D3(BJ)": 1.26, "CCSD(T)": 1.15}], "agreement": {"margin": 0.05, "all methods": {"on_each_member's_sign": {"agree": 3, "disagree": 0}, "on_each_pair's_order": {"agree": 0, "disagree": 0, "too_close_to_tell": 3}}, "PBE0-D3(BJ) against ωB97M-V": {"on_each_member's_sign": {"agree": 3, "disagree": 0}, "on_each_pair's_order": {"agree": 0, "disagree": 0, "too_close_to_tell": 3}, "mean_difference": -0.0567, "mean_absolute_difference_as_percent_of_the_mean_size": 4.5, "mean_absolute_difference_in_changes_between_members_as_percent_of_their_mean_size": 82.4}, "r²SCAN-D4 against ωB97M-V": {"on_each_member's_sign": {"agree": 3, "disagree": 0}, "on_each_pair's_order": {"agree": 2, "disagree": 0, "too_close_to_tell": 1}, "mean_difference": 0.00667, "mean_absolute_difference_as_percent_of_the_mean_size": 2.6, "mean_absolute_difference_in_changes_between_members_as_percent_of_their_mean_size": 41.2}, "B2GP-PLYP-D3(BJ) against ωB97M-V": {"on_each_member's_sign": {"agree": 3, "disagree": 0}, "on_each_pair's_order": {"agree": 2, "disagree": 0, "too_close_to_tell": 1}, "mean_difference": 0.02, "mean_absolute_difference_as_percent_of_the_mean_size": 2.6, "mean_absolute_difference_in_changes_between_members_as_percent_of_their_mean_size": 35.3}, "CCSD(T) against ωB97M-V": {"on_each_member's_sign": {"agree": 3, "disagree": 0}, "on_each_pair's_order": {"agree": 2, "disagree": 0, "too_close_to_tell": 1}, "mean_difference": -0.0833, "mean_absolute_difference_as_percent_of_the_mean_size": 6.6, "mean_absolute_difference_in_changes_between_members_as_percent_of_their_mean_size": 23.5}}}, {"quantity": "the threshold at 0 K of dissociative ionisation, in eV", "methods_and_checks": ["A threshold is the least energy that an electron has to bring for the parts at rest, with no barrier or resonance calculated, and a negative one means that the step gives out energy. Single points in PySCF, in a triple-zeta basis with diffuse functions (quadruple zeta for CCSD(T)), on ωB97X-D3(BJ) structures, with a shared spin–orbit shift and, unless the value is vertical, zero-point energy. A member may never have been made. Each ion has the lowest form that any start reached. Other isomers weren't searched for, and may lie lower. The check that follows covers only the members that are marked as within it. On 16 measured thresholds of dissociative ionisation (of halomethanes, three hydrides and three carbonyls), ωB97M-V is off by a mean of 0.25 eV (2.1%), which passes the limit of 3% that was set beforehand, as do its trends."], "members": [{"member": "e⁻ + TaCl3 → TaCl2⁺ + Cl + 2 e⁻", "note": "The methods disagree on the spin of TaCl3: the triplet is lower in PBE0-D3(BJ), by up to 0.03 eV. The relaxed TaCl3 is taken as the singlet in every method. In ωB97M-V, TaCl3 is a mixture of spins (⟨S²⟩ is 0.43, against 0.00 for a pure singlet), and no energy is corrected for that.", "ωB97M-V": 12.68, "PBE0-D3(BJ)": 12.51, "r²SCAN-D4": 12.61, "B2GP-PLYP-D3(BJ)": 12.58, "CCSD(T)": 12.61}, {"member": "e⁻ + TaCl2Br → TaClBr⁺ + Cl + 2 e⁻", "note": "The methods disagree on the spin of TaCl2Br: the singlet is lower in ωB97M-V, by up to 0.04 eV. The relaxed TaCl2Br is taken as the triplet in every method.", "ωB97M-V": 12.45, "PBE0-D3(BJ)": 12.39, "r²SCAN-D4": 12.41, "B2GP-PLYP-D3(BJ)": 12.36, "CCSD(T)": 12.4}, {"member": "e⁻ + TaClBr2 → TaBr2⁺ + Cl + 2 e⁻", "note": "The methods disagree on the spin of TaClBr2: the singlet is lower in ωB97M-V, by up to 0.02 eV. The relaxed TaClBr2 is taken as the triplet in every method.", "ωB97M-V": 12.39, "PBE0-D3(BJ)": 12.31, "r²SCAN-D4": 12.34, "B2GP-PLYP-D3(BJ)": 12.27, "CCSD(T)": 12.33}], "agreement": {"margin": 0.05, "all methods": {"on_each_member's_sign": {"agree": 3, "disagree": 0}, "on_each_pair's_order": {"agree": 3, "disagree": 0}}, "PBE0-D3(BJ) against ωB97M-V": {"on_each_member's_sign": {"agree": 3, "disagree": 0}, "on_each_pair's_order": {"agree": 3, "disagree": 0}, "mean_difference": -0.103, "mean_absolute_difference_as_percent_of_the_mean_size": 0.8, "mean_absolute_difference_in_changes_between_members_as_percent_of_their_mean_size": 37.9}, "r²SCAN-D4 against ωB97M-V": {"on_each_member's_sign": {"agree": 3, "disagree": 0}, "on_each_pair's_order": {"agree": 3, "disagree": 0}, "mean_difference": -0.0533, "mean_absolute_difference_as_percent_of_the_mean_size": 0.4, "mean_absolute_difference_in_changes_between_members_as_percent_of_their_mean_size": 10.3}, "B2GP-PLYP-D3(BJ) against ωB97M-V": {"on_each_member's_sign": {"agree": 3, "disagree": 0}, "on_each_pair's_order": {"agree": 3, "disagree": 0}, "mean_difference": -0.103, "mean_absolute_difference_as_percent_of_the_mean_size": 0.8, "mean_absolute_difference_in_changes_between_members_as_percent_of_their_mean_size": 10.3}, "CCSD(T) against ωB97M-V": {"on_each_member's_sign": {"agree": 3, "disagree": 0}, "on_each_pair's_order": {"agree": 3, "disagree": 0}, "mean_difference": -0.06, "mean_absolute_difference_as_percent_of_the_mean_size": 0.5, "mean_absolute_difference_in_changes_between_members_as_percent_of_their_mean_size": 6.9}}}, {"quantity": "the threshold at 0 K of dissociative attachment, with the electron on what remains, in eV", "methods_and_checks": ["A threshold is the least energy that an electron has to bring for the parts at rest, with no barrier or resonance calculated, and a negative one means that the step gives out energy. Single points in PySCF, in a triple-zeta basis with diffuse functions (quadruple zeta for CCSD(T)), on ωB97X-D3(BJ) structures, with a shared spin–orbit shift and, unless the value is vertical, zero-point energy. A member may never have been made. Each ion has the lowest form that any start reached. Other isomers weren't searched for, and may lie lower. Thresholds of attachment aren't checked against measurements."], "members": [{"member": "e⁻ + TaCl3 → TaCl2⁻ + Cl", "note": "The methods disagree on the spin of TaCl3: the triplet is lower in PBE0-D3(BJ), by up to 0.03 eV. The relaxed TaCl3 is taken as the singlet in every method. The methods disagree on the spin of TaCl2⁻: the singlet is lower in r²SCAN-D4, by up to 0.10 eV. The relaxed TaCl2⁻ is taken as the triplet in every method. Its own record has more doubts.", "ωB97M-V": 3.26, "PBE0-D3(BJ)": 3.41, "r²SCAN-D4": 3.71, "B2GP-PLYP-D3(BJ)": 3.31, "CCSD(T)": 3.17}, {"member": "e⁻ + TaCl2Br → TaClBr⁻ + Cl", "note": "The methods disagree on the spin of TaCl2Br: the singlet is lower in ωB97M-V, by up to 0.04 eV. The relaxed TaCl2Br is taken as the triplet in every method. The methods disagree on the spin of TaClBr⁻: the singlet is lower in r²SCAN-D4, by up to 0.09 eV. The relaxed TaClBr⁻ is taken as the triplet in every method.", "ωB97M-V": 3.07, "PBE0-D3(BJ)": 3.35, "r²SCAN-D4": 3.58, "B2GP-PLYP-D3(BJ)": 3.17, "CCSD(T)": 3.03}, {"member": "e⁻ + TaClBr2 → TaBr2⁻ + Cl", "note": "The methods disagree on the spin of TaClBr2: the singlet is lower in ωB97M-V, by up to 0.02 eV. The relaxed TaClBr2 is taken as the triplet in every method. The methods disagree on the spin of TaBr2⁻: the singlet is lower in r²SCAN-D4, by up to 0.07 eV. The relaxed TaBr2⁻ is taken as the triplet in every method.", "ωB97M-V": 2.92, "PBE0-D3(BJ)": 3.21, "r²SCAN-D4": 3.43, "B2GP-PLYP-D3(BJ)": 3.04, "CCSD(T)": 2.89}], "agreement": {"margin": 0.05, "all methods": {"on_each_member's_sign": {"agree": 3, "disagree": 0}, "on_each_pair's_order": {"agree": 3, "disagree": 0}}, "PBE0-D3(BJ) against ωB97M-V": {"on_each_member's_sign": {"agree": 3, "disagree": 0}, "on_each_pair's_order": {"agree": 3, "disagree": 0}, "mean_difference": 0.24, "mean_absolute_difference_as_percent_of_the_mean_size": 7.8, "mean_absolute_difference_in_changes_between_members_as_percent_of_their_mean_size": 41.2}, "r²SCAN-D4 against ωB97M-V": {"on_each_member's_sign": {"agree": 3, "disagree": 0}, "on_each_pair's_order": {"agree": 3, "disagree": 0}, "mean_difference": 0.49, "mean_absolute_difference_as_percent_of_the_mean_size": 15.9, "mean_absolute_difference_in_changes_between_members_as_percent_of_their_mean_size": 17.6}, "B2GP-PLYP-D3(BJ) against ωB97M-V": {"on_each_member's_sign": {"agree": 3, "disagree": 0}, "on_each_pair's_order": {"agree": 3, "disagree": 0}, "mean_difference": 0.09, "mean_absolute_difference_as_percent_of_the_mean_size": 2.9, "mean_absolute_difference_in_changes_between_members_as_percent_of_their_mean_size": 20.6}, "CCSD(T) against ωB97M-V": {"on_each_member's_sign": {"agree": 3, "disagree": 0}, "on_each_pair's_order": {"agree": 3, "disagree": 0}, "mean_difference": -0.0533, "mean_absolute_difference_as_percent_of_the_mean_size": 1.7, "mean_absolute_difference_in_changes_between_members_as_percent_of_their_mean_size": 17.6}}}]}